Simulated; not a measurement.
{"fragment": "SiN", "formula": "SiN", "face": "Rh(211)", "about": "Part of a survey of atoms and small clusters of C, B, Si and P, some with N or O, which a precursor or co-reactant might leave in the thermal atomic layer deposition of Rh on itself. The slab was cut from the crystal at rev-vdW-DF2's lattice (a = 3.811 Å), and is 8.4 Å thick, with its lowest 50% of atoms held. It has (111) terraces three atoms wide, between (100) steps. In rev-vdW-DF2's tests of this slab with Cl, CO and an adatom, a finer k-mesh than the energies' moved an energy of adsorption by up to 0.02 eV (1.3%), a wider cell (where the site was the same) by 0.006 eV (0.4%), and more held layers by 0.03 eV (1.7%), where the percentages are of those energies' mean size. The clean slab has no moment in rev-vdW-DF2, but r²SCAN+rVV10 has a magnetic state that is 2 meV an atom lower, which isn't used.", "method": "Plane-wave PAW DFT. rev-vdW-DF2 made the structures and vibrations, from starts that learned potentials proposed, and r²SCAN+rVV10, optB88-vdW and RPBE are single points on those structures. optB88-vdW is close kin to rev-vdW-DF2, so their agreement shows little, and RPBE has no dispersion, so it binds large fragments too weakly. A star marks what is adsorbed. Each fragment is alone in its cell on a clean face, where a film that grows is crowded and rough. Energies are electronic, with no zero-point energy unless they say so. The slab is Rh72, with its lowest 36 atoms held, in a cell of 1.07 nm² by 22.5 Å, with a dipole correction. Its k-mesh is 2×2 shifted for structures and 3×3 for energies, which are extrapolated from a Gaussian smearing of 0.2 eV. Each energy had a search for lower electronic states. rev-vdW-DF2's also tested for a magnet, and the other methods have spin only where it found one. Free molecules and solids were relaxed in rev-vdW-DF2 too, in cells and meshes of their own, and each method has one cutoff for them and the slab. Atoms count as bonded within 1.22 times the sum of their covalent radii plus 0.1 Å, and hollows of different stacking aren't told apart. Wavenumbers are with the slab held still, so by the reduced mass the stretch of a bond to one of its atoms is too low, by up to about half where that atom is much the lighter.", "search": "The learned potential PET-MAD relaxed 40 starts, which were made by docking it at random sites. It then tried 16 changes to the lowest. Another learned potential relaxed 48 more starts. DFT relaxed 2 of the proposed structures.", "known_errors": ["Against 9 binding energies of H, O and small molecules on Ru, Rh and Ir, derived from measurements, the mean absolute error was 0.33 eV (29% of the mean size) in rev-vdW-DF2, 0.49 (43%) in r²SCAN+rVV10, 0.33 (29%) in optB88-vdW and 0.29 (25%) in RPBE. In rev-vdW-DF2, all of them were too strong. RPBE's error is mostly that of NH₃ and two alkanes, which it binds too weakly or not at all. In rev-vdW-DF2, 7 differences between them of over 0.2 eV (0.61 on average) were 25% off, and 100% had the right sign. So rev-vdW-DF2 missed our pass mark (0.2 eV and 25%, with differences under 50% off and 85% right in sign). Trends between faces are barely tested. No measured case had a halogen, a precursor or a large ligand, or was on Mo or a compound.", "No measured case had B, Si, P, a bare cluster or a C–C scission, and the error in an energy of formation grows with each atom.", "A random 75 early fragments were searched again, about three times as hard and from another seed. In rev-vdW-DF2 that found a state over 0.1 eV lower (3% of a mean formation energy) in 6 of them, by at most 0.8 eV. The larger ones among them had had about 50 to 65 starts on PET-MAD, where later ones have 112."], "formation_energy_eV": {"reaction": "NH3(g) + SiH4(g) → SiN* + 3.5 H2(g)", "rev-vdW-DF2": -1.66, "r²SCAN+rVV10": -1.75, "optB88-vdW": -1.53, "RPBE": -0.91, "range": "0.84 eV, 57% of their mean size (0.22 eV without RPBE)", "signs": "agree"}, "in_rev-vdW-DF2": {"bonded": "N to 2 Rh; Si to 5 Rh", "bonds_to_the_slab_Å": {"N1–Rh(s)": [1.96, 1.96], "Si2–Rh(s)": [2.32, 2.36, 2.36, 2.79, 2.79]}, "own_bonds_Å": {"N1–Si2": 1.76}, "bader_charge_e": 0.14, "bader_charges_e": {"N1": -1.27, "Si2": 1.41}, "work_function_eV": {"clean": 5.15, "with_it": 5.27}, "d_band_centre_of_the_bonded_atoms_when_clean_eV": -1.76, "largest_move_of_a_slab_atom_Å": 0.15, "wavenumbers_cm-1": "201 225 294 397 446 695", "poses_and_their_eV_above_it_on_the_structures_mesh": [["N to 2 Rh; Si to 5 Rh", 0.0], ["N to 3 Rh; Si to 5 Rh", 0.27]], "structure_Å": "N1 0.00 0.00 1.24; Si2 1.00 1.23 0.48; Rh(s) 0.58 -1.50 0.12; Rh(s) -1.58 0.27 0.12; Rh(s) -0.19 1.99 -1.41; Rh(s) 1.99 0.22 -1.41; Rh(s) 2.31 2.83 -0.58"}, "run_times": ["a search for a fragment's poses with the learned potential PET-MAD (74 atoms): 167 s on 16 vCPUs (Intel Xeon).", "relaxations with a learned potential, and not DFT (74 atoms): 8 s on one shared H100.", "rev-vdW-DF2 relaxation of a slab, 3 runs (72 to 74 atoms): 34 to 92 s each on 16 vCPUs (AMD EPYC).", "rev-vdW-DF2 single point on a slab, with a search for lower electronic states, 3 runs (72 to 74 atoms): 15 to 564 s each on 16 vCPUs (AMD EPYC, Intel Xeon).", "r²SCAN+rVV10 single point on a slab, with a search for lower electronic states, 2 runs (72 to 74 atoms): 128 to 139 s each on 16 vCPUs (AMD EPYC).", "optB88-vdW single point on a slab, with a search for lower electronic states, 2 runs (72 to 74 atoms): 33 to 155 s each on 16 vCPUs (AMD EPYC, Intel Xeon).", "RPBE single point on a slab, with a search for lower electronic states, 2 runs (72 to 74 atoms): 38 to 77 s each on 16 vCPUs (AMD EPYC, Intel Xeon).", "rev-vdW-DF2 force constants of an adsorbate by finite differences in the DFT code (74 atoms): 154 s on 16 vCPUs (AMD EPYC)."]}